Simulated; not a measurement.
{"formula": "Sc6WBi2", "space_group": "P-62m", "property": "Bader charges", "method": {"name": "r²SCAN, with Bader's analysis of the density", "program": "our DFT code", "known_error": "In our tests on over 100 crystals, our DFT code's and VASP's mean charges of an element differed by 0.01 e in the median, and by about 0.3 e at most, in perchlorates, where our DFT code's match a calculation with all the electrons."}, "notes": ["Sites are numbered by element in the order of the structure's list, and are given only where an element's atoms differ by 0.05 e or more.", "A Bader charge is not an oxidation state: in a salt it's usually smaller, and in an alloy it also counts how the atoms share the space.", "Our own script averages the atoms' charges, and gives any maximum of the density on a bond between two like atoms of a non-metal or metalloid to those atoms.", "Electrons between the atoms, as in an electride, count as an atom's unless the density has a maximum there.", "The values leave out spin–orbit coupling."], "structure": {"cell": {"a": 7.717, "c": 4.158}, "sites": [["Sc", "3f", 0.388, 0, 0], ["Sc", "3g", 0.7659, 0, 0.5], ["W", "1a", 0, 0, 0], ["Bi", "2d", "1/3", "2/3", 0.5]], "relaxed_in": "r²SCAN", "starting_structure": "a calculated one from the Alexandria database"}, "values": {"mean_charges_e": {"Sc": 1.34, "W": -4.05, "Bi": -2.01}, "charges_of_unlike_sites_e": {"Sc1": 1.4, "Sc2": 1.28}, "mean_basin_volumes_Å3": {"Sc": 13.8, "W": 47.4, "Bi": 42.2}}, "ground_state": {"method": "r²SCAN", "program": "our DFT code", "energy_above_hull_meV_per_atom": 16, "magnetic_order": "none"}, "run_times": {"this_property": ["Our DFT code, r²SCAN single point with Bader charges (9 atoms, 588 k-points): 38 s on 4 vCPUs (AMD EPYC)."]}}